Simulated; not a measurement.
{"formula": "La3AuN", "space_group": "P4/mbm", "property": "relaxed structure and formation energy", "method": {"name": "r²SCAN+rVV10", "program": "our DFT code"}, "notes": ["A learned potential took the relaxation's first steps, and DFT finished it. No distortion of lower symmetry was looked for, except any that an order of spins or orbitals brings, so the crystal may be unstable against one.", "The values with spin–orbit coupling rest on a further run, with no atom moved. All the others leave it out. In our tests on six compounds, our DFT code and VASP differed by 0.01 eV per atom on average in the coupling's effect on the formation energy.", "The hull is built from a list of measured and predicted phases of these elements, in the same method. Most of those were relaxed by a learned potential and then loosely by DFT, which in a few left the potential's cell as it was.", "In our tests the cohesive energies of 22 transition metals missed by 0.4 eV per atom on average, and a compound carries its elements' errors in proportion.", "The states at the Fermi level are averaged over about 0.1 eV.", "A label such as La1 counts that element's sites, in the structure's order.", "The formation energy is relative to double hcp La, fcc Au and N₂ molecules."], "values": {"formation_energy_eV_per_atom": -0.988, "energy_above_hull_meV_per_atom": 56, "cohesive_energy_eV_per_atom": 5.25, "band_gap_eV": 0.0, "states_at_fermi_level_per_eV_per_atom": 0.72, "unenhanced_sommerfeld_coefficient_mJ_per_K2_per_mol_of_atoms": 1.69, "density_g_per_cm3": 8.29, "volume_Å3_per_atom": 25.14, "magnetic_order": "none", "formation_energy_with_spin_orbit_eV_per_atom": -1.002, "band_gap_with_spin_orbit_eV": 0.0, "states_at_fermi_level_with_spin_orbit_per_eV_per_atom": 0.73, "dimensions_of_bonding": 3, "is_polar": false, "nearest_neighbours_Å": {"La–N": 2.55, "La–Au": 3.16}, "neighbours": {"La1": "2 N at 2.56 Å (180° apart), 4 Au at 3.50 Å and 8 La at 3.61 Å", "La2": "2 N at 2.55 Å (152° apart), 4 Au (2 at 3.16 and 2 at 4.01 Å) and 9 La (8 at 3.61 and 1 at 3.72 Å)", "Au": "12 La (4 at 3.16, 4 at 3.50 and 4 at 4.01 Å)", "N": "6 La (4 at 2.55 and 2 at 2.56 Å) [NLa₆ octahedron]"}, "lowest_mixture_of_other_formulas": [{"formula": "La2Au", "space_group": "Pnma", "share_of_atoms": 0.48, "formation_energy_eV_per_atom": -0.61, "structure_is_from": "the Materials Project"}, {"formula": "La6N5", "space_group": "C2/m", "share_of_atoms": 0.44, "formation_energy_eV_per_atom": -1.466, "structure_is_from": "Alexandria"}, {"formula": "LaAu", "space_group": "Cmcm", "share_of_atoms": 0.08, "formation_energy_eV_per_atom": -0.87, "structure_is_from": "the Materials Project"}], "energy_above_that_mixture_meV_per_atom": 20}, "structure": {"cell": {"a": 7.009, "c": 5.117}, "sites": [["La", "2a", 0, 0, 0], ["La", "4h", 0.1879, 0.6879, 0.5], ["Au", "2d", 0, 0.5, 0], ["N", "2b", 0, 0, 0.5]], "relaxed_in": "r²SCAN+rVV10", "before_relaxation": {"source": "a calculated one from the Alexandria database", "space_group": "P4/mbm", "cell": {"a": 7.063, "c": 5.145}, "sites": [["La", "2a", 0, 0, 0], ["La", "4h", 0.1905, 0.6905, 0.5], ["Au", "2d", 0, 0.5, 0], ["N", "2b", 0, 0, 0.5]]}}, "notes_on_the_results": {"notes": ["The crystal lies 56 meV per atom above another structure of this formula, one from OQMD in space group Pnma. That structure has a formation energy of −1.044 eV per atom and 25.3 Å³ per atom, and is listed with 20 atoms in its primitive cell. On its own mesh of k-points, that structure's gap is zero in r²SCAN+rVV10.", "No lower state came from starting with parallel or opposed spins."], "on_the_method": {"known_error": "On compounds with a large volume per atom in our tests, it missed measured formation enthalpies by 0.06 eV per atom and volumes by 1.7% on average. Its competing phases and elements may have used any of our builds. Put on one zero, their energies agreed within 0.13 meV per atom in nine of ten, but about one magnetic run in fifty ended in another state."}}, "run_times": {"relaxation_and_ground_state": ["The learned potential PET-MAD, first guess at the structure, which DFT may not use (10 atoms): 12 s on 4 vCPUs (Intel Xeon).", "Our DFT code, r²SCAN+rVV10 single point, 9 runs (10 atoms): from 11 s (128 k-points, light settings) to 38 s (350 k-points) on 4 vCPUs (Intel Xeon), summing to 4.0 min.", "Our DFT code, r²SCAN+rVV10 single point, 10 runs (spin-polarised, light settings): from 13 s (10 atoms, 175 k-points) to 50 s (20 atoms, 64 k-points) on 16 vCPUs, summing to 4.7 min.", "Our DFT code, r²SCAN+rVV10 relaxation (10 atoms, 160 k-points, 5 steps): 12 s on 16 vCPUs (Intel Xeon).", "Our DFT code, r²SCAN+rVV10 single point with band energies (10 atoms, 180 k-points, bands at 106 k-points): 21 s on 16 vCPUs (Intel Xeon).", "Our DFT code, r²SCAN+rVV10 single point with density of states (10 atoms, 64 k-points, 512-point k-mesh for the density of states): 35 s on 4 vCPUs (Intel Xeon).", "Our DFT code, r²SCAN+rVV10+SOC single point with density of states (10 atoms, 64 k-points, 512-point k-mesh for the density of states): 29 s on 16 vCPUs (Intel Xeon).", "Together these used 1.9 vCPU-hours."]}}